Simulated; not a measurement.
{"series": "Ions by the loss of CO from MoBrₙ(CO)3, in the gas", "what_changes": "the number of Br ligands, n", "about": "These values are gathered from the members' own records, and the series may have further members that aren't given here. A pair of members is compared in the methods that have both. The methods disagree on it if two put it in opposite orders, each by more than any stated margin, and it's otherwise too close to tell if one is within that margin. Signs are counted likewise. A percentage is null where the mean size is within the margin. Agreement between methods doesn't show that they're right.", "quantities": [{"quantity": "the threshold at 0 K of dissociative ionisation, in eV", "methods_and_checks": ["A threshold is the least energy that an electron has to bring for the parts at rest, with no barrier or resonance calculated, and a negative one means that the step gives out energy. Single points in PySCF, in a triple-zeta basis with diffuse functions (quadruple zeta for CCSD(T)), on ωB97X-D3(BJ) structures, with a shared spin–orbit shift and, unless the value is vertical, zero-point energy. A member may never have been made. Each ion has the lowest form that any start reached. Other isomers weren't searched for, and may lie lower. The check that follows covers only the members that are marked as within it. On 16 measured thresholds of dissociative ionisation (of halomethanes, three hydrides and three carbonyls), ωB97M-V is off by a mean of 0.25 eV (2.1%), which passes the limit of 3% that was set beforehand, as do its trends."], "members": [{"member": "e⁻ + Mo(CO)3 → Mo(CO)2⁺ + CO + 2 e⁻", "note": "ωB97M-V is 0.38 eV from CCSD(T) for this value, so the main value is unsure. CCSD(T) is unsure, since its triples move it by 1.11 eV for this value.", "ωB97M-V": 8.99, "PBE0-D3(BJ)": 9.77, "r²SCAN-D4": 10.12, "B2GP-PLYP-D3(BJ)": 9.89, "CCSD(T)": 9.37}, {"member": "e⁻ + MoBr(CO)3 → MoBr(CO)2⁺ + CO + 2 e⁻", "note": "The quintet of MoBr(CO)2⁺ lies too close to its triplet to be sure of its spin.", "ωB97M-V": 9.43, "PBE0-D3(BJ)": 9.84, "r²SCAN-D4": 9.99, "B2GP-PLYP-D3(BJ)": 9.91, "CCSD(T)": 9.7}, {"member": "e⁻ + MoBr2(CO)3 → MoBr2(CO)2⁺ + CO + 2 e⁻", "note": "The methods disagree on the spin of MoBr2(CO)3: the triplet is lower in ωB97M-V, by up to 0.08 eV. The relaxed MoBr2(CO)3 is taken as the singlet in every method. ωB97M-V lies 0.30 eV outside the other functionals' range for this value, so the main value is unsure. In smaller compounds of transition metals where it did so, CCSD(T) usually lay towards the others.", "ωB97M-V": 9.08, "PBE0-D3(BJ)": 9.45, "r²SCAN-D4": 9.47, "B2GP-PLYP-D3(BJ)": 9.38}], "agreement": {"margin": 0.05, "all methods": {"on_each_member's_sign": {"agree": 3, "disagree": 0}, "on_each_pair's_order": {"agree": 1, "disagree": 2}}, "PBE0-D3(BJ) against ωB97M-V": {"on_each_member's_sign": {"agree": 3, "disagree": 0}, "on_each_pair's_order": {"agree": 2, "disagree": 1}, "mean_difference": 0.52, "mean_absolute_difference_as_percent_of_the_mean_size": 5.7, "mean_absolute_difference_in_changes_between_members_as_percent_of_their_mean_size": 93.2}, "r²SCAN-D4 against ωB97M-V": {"on_each_member's_sign": {"agree": 3, "disagree": 0}, "on_each_pair's_order": {"agree": 1, "disagree": 2}, "mean_difference": 0.693, "mean_absolute_difference_as_percent_of_the_mean_size": 7.6, "mean_absolute_difference_in_changes_between_members_as_percent_of_their_mean_size": 168.2}, "B2GP-PLYP-D3(BJ) against ωB97M-V": {"on_each_member's_sign": {"agree": 3, "disagree": 0}, "on_each_pair's_order": {"agree": 1, "disagree": 1, "too_close_to_tell": 1}, "mean_difference": 0.56, "mean_absolute_difference_as_percent_of_the_mean_size": 6.1, "mean_absolute_difference_in_changes_between_members_as_percent_of_their_mean_size": 136.4}, "CCSD(T) against ωB97M-V": {"on_each_member's_sign": {"agree": 2, "disagree": 0}, "on_each_pair's_order": {"agree": 1, "disagree": 0}, "mean_difference": 0.325, "mean_absolute_difference_as_percent_of_the_mean_size": 3.5, "mean_absolute_difference_in_changes_between_members_as_percent_of_their_mean_size": 25.0}}}, {"quantity": "the threshold at 0 K of dissociative attachment, with the electron on what remains, in eV", "methods_and_checks": ["A threshold is the least energy that an electron has to bring for the parts at rest, with no barrier or resonance calculated, and a negative one means that the step gives out energy. Single points in PySCF, in a triple-zeta basis with diffuse functions (quadruple zeta for CCSD(T)), on ωB97X-D3(BJ) structures, with a shared spin–orbit shift and, unless the value is vertical, zero-point energy. A member may never have been made. Each ion has the lowest form that any start reached. Other isomers weren't searched for, and may lie lower. Thresholds of attachment aren't checked against measurements."], "members": [{"member": "e⁻ + Mo(CO)3 → Mo(CO)2⁻ + CO", "ωB97M-V": 1.28, "PBE0-D3(BJ)": 1.43, "r²SCAN-D4": 1.41, "B2GP-PLYP-D3(BJ)": 1.42, "CCSD(T)": 1.1}, {"member": "e⁻ + MoBr(CO)3 → MoBr(CO)2⁻ + CO", "ωB97M-V": -0.65, "PBE0-D3(BJ)": -0.49, "r²SCAN-D4": -0.43, "B2GP-PLYP-D3(BJ)": -0.61, "CCSD(T)": -0.77}, {"member": "e⁻ + MoBr2(CO)3 → MoBr2(CO)2⁻ + CO", "note": "The methods disagree on the spin of MoBr2(CO)3: the triplet is lower in ωB97M-V, by up to 0.08 eV. The relaxed MoBr2(CO)3 is taken as the singlet in every method.", "ωB97M-V": -2.03, "PBE0-D3(BJ)": -1.81, "r²SCAN-D4": -1.77, "B2GP-PLYP-D3(BJ)": -1.93}], "agreement": {"margin": 0.05, "all methods": {"on_each_member's_sign": {"agree": 3, "disagree": 0}, "on_each_pair's_order": {"agree": 3, "disagree": 0}}, "PBE0-D3(BJ) against ωB97M-V": {"on_each_member's_sign": {"agree": 3, "disagree": 0}, "on_each_pair's_order": {"agree": 3, "disagree": 0}, "mean_difference": 0.177, "mean_absolute_difference_as_percent_of_the_mean_size": 13.4, "mean_absolute_difference_in_changes_between_members_as_percent_of_their_mean_size": 2.1}, "r²SCAN-D4 against ωB97M-V": {"on_each_member's_sign": {"agree": 3, "disagree": 0}, "on_each_pair's_order": {"agree": 3, "disagree": 0}, "mean_difference": 0.203, "mean_absolute_difference_as_percent_of_the_mean_size": 15.4, "mean_absolute_difference_in_changes_between_members_as_percent_of_their_mean_size": 3.9}, "B2GP-PLYP-D3(BJ) against ωB97M-V": {"on_each_member's_sign": {"agree": 3, "disagree": 0}, "on_each_pair's_order": {"agree": 3, "disagree": 0}, "mean_difference": 0.0933, "mean_absolute_difference_as_percent_of_the_mean_size": 7.1, "mean_absolute_difference_in_changes_between_members_as_percent_of_their_mean_size": 3.0}, "CCSD(T) against ωB97M-V": {"on_each_member's_sign": {"agree": 2, "disagree": 0}, "on_each_pair's_order": {"agree": 1, "disagree": 0}, "mean_difference": -0.15, "mean_absolute_difference_as_percent_of_the_mean_size": 15.5, "mean_absolute_difference_in_changes_between_members_as_percent_of_their_mean_size": 3.1}}}]}